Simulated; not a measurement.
{"formula": "Zn3Fe2O7", "space_group": "Cmc2_1", "property": "altermagnetism and spin splitting", "method": {"name": "r²SCAN+U (U = 2.5 eV on Fe)", "program": "dft", "known_error": "Its classing of a given order agreed with a second analysis for all 137 antiferromagnets in our tests, so it is as sure as the calculated order and structure."}, "notes": ["The remaining notes are on the crystal's structure and ground state.", "In our tests on oxides, the gap in r²SCAN with a U missed measured ones by 0.5 eV on average, and was about as often too wide as too narrow.", "r²SCAN+U can choose the wrong magnetic order, or give one to a crystal that really has none."], "values": {"is_altermagnet": false, "largest_spin_moment_within_a_sphere_μB": 3.34, "best_other_order_less_best_altermagnet_meV_per_magnetic_atom": -17}, "structure": {"cell": {"a": 17.679, "b": 5.248, "c": 5.121}, "sites": [["Zn", "4a", 0, 0.2261, 0], ["Zn", "8b", 0.196, 0.2685, 0.0718], ["Fe", "8b", 0.1035, 0.2579, 0.526], ["O", "4a", 0, 0.1449, 0.61], ["O", "8b", 0.0784, 0.4045, 0.2083], ["O", "8b", 0.1331, 0.0774, 0.816], ["O", "8b", 0.2044, 0.3621, 0.4588]], "relaxed_in": "r²SCAN+U (U = 2.5 eV on Fe)", "starting_structure": "a calculated one from the Alexandria database"}, "ground_state": {"method": "r²SCAN+U", "program": "dft", "energy_above_hull_meV_per_atom": 116, "magnetic_order": "antiferromagnetic"}, "notes_on_the_results": {"notes": ["In the calculated order, spins are opposed in all of the Fe–Fe pairs at 3.61 Å and in all at 3.66 Å. The real crystal's pattern can be another.", "It isn't an altermagnet, since a translation takes one spin's atoms to the other's, which makes the two spins' bands the same at every k-point. Of the orders that were searched, the best altermagnet lies 17 meV per Fe higher."]}}